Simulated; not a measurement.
{"formula": "K3Ta2MoO9", "space_group": "C2/m", "property": "orbital make-up of the electronic states", "method": {"name": "r²SCAN+U (U = 2.7 eV on Mo), with Löwdin's projections of the states", "program": "our DFT code", "known_error": "In our tests on eleven compounds of Cr to Ni, VASP's U, which acts on other orbitals than our DFT code's, gave the d states 1 to 9 points more of the valence edge, in one made the lowest empty state another band's, and moved the d states' centre up by up to 0.4 eV and the anion's p down by up to 0.6 in the five where those were compared, while another choice of orbitals often changes a share by 10 to 60% of itself."}, "notes": ["Our DFT code projects the states on free atoms' orbitals, made orthogonal by Löwdin's method, and our own script averages over energy, so counts and shares are approximate.", "A shell's centre is the mean energy of the middle 80% of its filled states, over all its element's atoms, and its marks are the means around their 10% and 90% points. Its count includes its share of the bonds, so a formally empty shell has one too.", "What a shell has below the lowest energy that is counted, as in the 2s bands of N, O and F, is left out, so its count can be short.", "Energies are from the valence-band top, and states are counted down to −12 eV, or −17 for K 3p. A shell may have gaps between its marks, so its centre is a mean and needn't be a level. Weight in a distant band can pull a mark far out, and the centre too.", "The U lowers the filled states of the shell that it acts on and raises the empty ones, so these figures depend on its size.", "The shares of the highest filled and the lowest empty state are means over any states that are degenerate with them. Those within 0.3 eV can differ, since a flatter band nearby can outweigh that state.", "The rest of the states lies in shells that aren't named, such as most elements' outer s, or in no orbital, as between the atoms. Most metals' empty p shells aren't projected on, so their neighbours' counts and shares take in part of that weight.", "These states are calculated without spin–orbit coupling, which would split Ta 5d.", "The remaining notes are on the crystal's structure and ground state.", "The gap in r²SCAN+U may be too narrow, but a U on Mo or W can also open a gap in a crystal that is really a metal.", "r²SCAN+U can choose the wrong magnetic order, or give one to a crystal that really has none.", "A U can give moments to a compound with one d electron that really has none, as it does the metal SrVO₃, and VO₂, whose ions really pair.", "With a U, an order of the d orbitals can distort a crystal far more than it really does."], "caution": "The crystal's structure or ground state is in some doubt; see the notes after the results.", "values": {"filled_shells": {"K 3p": {"electrons_per_atom": 5.9, "centre_eV": -12.32, "lower_mark_eV": -12.4, "upper_mark_eV": -12.2}, "Ta 5d": {"electrons_per_atom": 2.3, "centre_eV": -4.78, "lower_mark_eV": -6.5, "upper_mark_eV": -3.1}, "Mo 4d": {"electrons_per_atom": 3.5, "centre_eV": -4.77, "lower_mark_eV": -6.7, "upper_mark_eV": -1.0}, "O 2p": {"electrons_per_atom": 4.9, "centre_eV": -3.51, "lower_mark_eV": -5.9, "upper_mark_eV": -1.8}}, "shares_within_0.3_eV_of_the_valence_band_top_percent": {"O 2p": 49, "Mo 4d": 41, "Ta 5d": 6, "the rest": 3}, "shares_within_0.3_eV_of_the_conduction_band_bottom_percent": {"Mo 4d": 50, "Ta 5d": 35, "O 2p": 13, "the rest": 2}, "shares_of_the_highest_filled_state_percent": {"O 2p": 55, "Mo 4d": 40, "Ta 5d": 3, "the rest": 3}, "shares_of_the_lowest_empty_state_percent": {"Mo 4d": 50, "Ta 5d": 38, "O 2p": 10, "the rest": 1}}, "structure": {"cell": {"a": 9.732, "b": 5.643, "c": 6.897, "beta": 90.43}, "sites": [["K", "2a", 0, 0, 0], ["K", "4i", 0.3336, 0, 0.3345], ["Ta", "4i", 0.3359, 0, 0.8329], ["Mo", "2c", 0, 0, 0.5], ["O", "2b", 0, 0.5, 0], ["O", "4e", 0.25, 0.25, 0], ["O", "4i", 0.1567, 0, 0.6633], ["O", "8j", 0.0879, 0.2532, 0.3333]], "relaxed_in": "r²SCAN+U (U = 2.7 eV on Mo)", "starting_structure": "a calculated one from the Alexandria database"}, "ground_state": {"method": "r²SCAN+U", "program": "our DFT code", "energy_above_hull_meV_per_atom": 32, "magnetic_order": "antiferromagnetic"}, "notes_on_the_results": {"notes": ["The highest energy at which K 3p holds most of the states is −12.17 eV, and the next band begins 4.90 eV above that.", "The remaining notes are on the crystal's structure and ground state.", "The crystal's relaxation began in space group P-3m1 with 15 atoms in the primitive cell, and didn't keep that symmetry.", "The electrons with a U may settle in several states, and this is the lowest that a search found in this cell."]}, "run_times": {"this_property": ["Our DFT code, r²SCAN+U single point with density of states (30 atoms, 96 k-points, 539-point k-mesh for the density of states, spin-polarised): 7.8 min on 16 vCPUs (Intel Xeon)."]}}